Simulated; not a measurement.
{"material": "amorphous SiO₂/largely crystalline HfO₂ with an oxide layer of 50% Be and 50% Mg", "family": "dipole layers between amorphous silica and largely crystalline hafnia", "design": {"dopant": "Mg", "codopant": "Be", "share": 50}, "added_cations_1e14_per_cm2": {"Be": 3.63, "Mg": 3.63}, "method": "Learned potentials made this structure. NEP89 quenched the two films, and PET-MAD relaxed them, and then, with every mass set to 25 u, melted the middle of the stack at 5000 K, held it at 3200 K for 4.5 ps, cooled it to 1400 K in 9 ps and then to 100 K, and relaxed it. r²SCAN at 500 eV (PAW, Γ point, dipole correction) then relaxed it for up to 12 steps, towards 0.12 eV/Å. Atoms tagged 0 stayed where the potentials put them, and those tagged 2 moved as one body. The undoped stacks' and crystalline oxides' values were calculated beforehand in the DFT code, with the same PAW files. A threshold shift is the vacuum step of a blank, which is the same stack with a layer of HfO₂, less this stack's.", "check_against_measurements": "This method missed its check: for six elements, differences between mean shifts were 0.32 V off, where 0.25 was allowed and predicting no change gives 0.44. That supports a large change's direction, and not its size. The other quantities are unchecked. No measured shift was compared for Be.", "limits": "There is no silicon channel, gate metal or fixed charge, and the layer was put at the interface by hand. The potentials have no explicit long-range electrostatics. PET-MAD's energies favour large dipoles more than r²SCAN's do, so it probably exaggerates differences between layers. The slab's free faces can set its gap. The melt's height is fixed by an assumed volume for each oxide, which the added thickness mostly repeats.", "note": "This is one small glass. Its step scatters from glass to glass by 0.6 to 1.2 V, depending on the layer, so only the mean of many is a prediction. A state's shares are as the DFT code divides it among the atoms, and another division would give other shares.", "zero_of_the_shifts": "The blank only adds HfO₂ to HfO₂, which should shift nothing, yet its vacuum step lies 0.26 ± 0.05 V from that of the stack with no layer, for an unknown cause. So the zero of these shifts is unsure by about that much, and those from the blank were mostly more negative than the measured ones. This layer's mean shift is negative from the blank and positive from the stack with no layer, so the calculation doesn't show which way it moves a threshold.", "threshold_shift_of_all_cells_V": {"mean": -0.134, "standard_error": 0.073, "cells": 125, "mean_from_the_stack_with_no_layer": 0.137}, "r2SCAN": {"vacuum_step_hafnia_less_silica_eV": -2.216, "slab_gap_eV": 3.603, "highest_filled_state_shares": {"O": 0.95, "Si": 0.04, "Hf": 0.0, "Mg": 0.01, "Be": 0.0}, "lowest_empty_state_shares": {"O": 0.39, "Si": 0.0, "Hf": 0.61, "Mg": 0.0, "Be": 0.0}, "threshold_shift_V": 0.645, "largest_force_left_eV_per_angstrom": 0.11, "dopants": {"Be": {"effective_coordination_number": 3.03, "oxygen_bond_angstrom": 1.566, "share_of_its_oxygens_on_Si": 0.4, "share_of_its_oxygens_on_Hf": 0.6}, "Mg": {"effective_coordination_number": 3.92, "oxygen_bond_angstrom": 2.017, "share_of_its_oxygens_on_Si": 0.73, "share_of_its_oxygens_on_Hf": 0.2}}, "Si_O_Si_bridges": 42, "oxygens_on_one_Si": 12, "O_O_bonds": 0}, "structure_from_the_learned_potentials": {"cell_angstrom": [10.5, 10.5, 28.0], "elements": "O Si Si O O Si Si O O Si O O O O O O Si Si O O O O O Si O O O O O Si O O Si Si Si O O O O O Si O Si O O Si O Si O O O O O O Si Si Si O Si O Si O O O O O Si Si Si O O O O O O O Hf O O Hf Hf O Hf O Hf O O Hf O O O Hf O O Hf O Hf O O Hf O O O O Hf O O O Hf Hf O O O Hf O Hf O Hf O O O Hf O Hf O Hf O O O Hf O O Hf O O Hf O Hf O O O Hf O O O Mg O Be O Be O Mg Be O Mg Mg O O O Be", "tags": "0111011010010010000011001111000001011000110100110100011000110100110110001221211212112121121222211112112222122112222121112112211212111221221121221111111111111111", "positions_angstrom": [[3.617, 1.126, 7.498], [9.403, 9.754, 14.15], [7.721, 0.549, 11.938], [8.083, 0.81, 10.407], [2.63, 7.328, 5.671], [6.87, 5.893, 11.811], [3.116, 2.09, 13.354], [6.095, 4.151, 5.908], [6.557, 7.068, 12.89], [1.507, 3.139, 6.294], [9.418, 0.23, 6.125], [2.104, 8.396, 10.117], [2.141, 4.634, 6.055], [0.182, 6.115, 6.117], [6.014, 2.928, 10.323], [10.441, 2.784, 5.961], [6.279, 2.517, 6.098], [1.749, 6.162, 6.447], [7.219, 9.412, 6.976], [8.988, 1.961, 8.048], [1.698, 2.021, 12.557], [10.183, 3.708, 13.833], [2.459, 2.173, 5.397], [8.832, 9.543, 7.077], [7.031, 1.956, 12.52], [4.489, 8.258, 11.229], [8.339, 5.863, 11.186], [5.736, 9.18, 14.447], [9.32, 8.074, 6.681], [2.61, 7.685, 8.767], [4.846, 8.746, 6.438], [6.202, 2.205, 7.697], [6.778, 5.261, 6.898], [6.79, 8.61, 13.354], [9.443, 6.507, 7.053], [0.105, 1.25, 10.152], [6.404, 4.453, 12.48], [1.699, 2.822, 7.889], [9.465, 6.393, 8.684], [7.808, 2.2, 5.646], [1.135, 6.075, 12.266], [5.876, 6.143, 10.575], [3.26, 8.761, 6.214], [0.411, 6.259, 13.712], [5.09, 1.649, 5.382], [9.194, 1.832, 6.423], [2.661, 9.888, 12.194], [2.901, 8.481, 11.56], [9.324, 9.931, 8.576], [4.431, 2.577, 12.491], [3.969, 6.852, 9.08], [2.619, 8.9, 7.692], [6.53, 4.688, 8.398], [8.938, 10.301, 15.602], [5.888, 3.003, 11.922], [3.077, 2.262, 8.525], [6.088, 8.315, 7.344], [6.265, 6.781, 6.854], [9.635, 5.664, 10.155], [2.675, 1.86, 10.006], [3.602, 1.123, 5.867], [6.824, 9.727, 12.126], [8.343, 5.433, 6.554], [1.749, 6.509, 8.055], [8.963, 0.532, 13.062], [7.613, 2.882, 15.42], [5.746, 3.326, 8.775], [9.302, 0.911, 9.296], [5.14, 7.432, 10.007], [5.972, 8.356, 8.977], [3.092, 10.142, 5.364], [4.138, 3.494, 8.625], [0.398, 9.357, 14.028], [0.472, 7.93, 20.612], [0.52, 9.681, 22.567], [8.855, 5.706, 15.296], [1.886, 9.679, 21.092], [6.715, 4.561, 16.946], [8.328, 8.568, 13.849], [7.135, 2.672, 21.111], [0.551, 8.06, 18.438], [5.724, 0.927, 20.622], [3.424, 2.517, 16.362], [1.046, 7.348, 16.626], [9.727, 4.423, 22.203], [6.847, 6.175, 18.985], [8.579, 9.677, 22.632], [0.724, 4.272, 18.401], [0.277, 6.521, 10.971], [8.246, 4.422, 20.824], [2.221, 1.042, 16.881], [7.135, 6.173, 21.11], [3.322, 9.677, 22.627], [8.581, 6.176, 22.632], [1.886, 2.678, 21.09], [6.896, 7.906, 16.879], [8.287, 9.533, 17.297], [2.632, 3.357, 14.351], [5.017, 1.208, 16.474], [7.138, 9.674, 21.106], [9.164, 7.655, 17.916], [10.135, 2.341, 17.668], [5.765, 2.672, 22.583], [5.72, 4.422, 20.624], [1.885, 6.179, 21.092], [3.001, 7.929, 20.808], [1.491, 6.178, 18.912], [8.25, 7.924, 20.819], [9.725, 7.925, 22.202], [5.67, 7.937, 18.471], [3.209, 5.905, 14.885], [5.721, 7.918, 20.624], [8.58, 2.672, 22.636], [9.727, 0.926, 22.201], [5.766, 6.171, 22.583], [4.291, 9.911, 15.581], [0.47, 4.428, 20.611], [5.7, 0.932, 18.343], [4.847, 3.791, 15.315], [6.917, 9.591, 19.001], [0.522, 2.678, 22.568], [2.797, 6.399, 16.676], [2.202, 4.353, 16.988], [4.468, 4.426, 22.205], [5.764, 9.675, 22.573], [8.146, 6.163, 16.992], [1.734, 2.675, 19.068], [3.004, 0.927, 20.806], [1.83, 9.583, 18.985], [4.468, 7.925, 22.205], [4.405, 6.288, 18.018], [4.422, 2.864, 18.196], [0.954, 0.888, 18.376], [2.999, 4.431, 20.808], [0.521, 6.176, 22.569], [8.253, 2.87, 17.335], [0.474, 0.932, 20.61], [4.47, 0.925, 22.203], [4.733, 9.583, 17.706], [3.51, 0.992, 14.473], [8.252, 0.925, 20.816], [5.487, 4.529, 18.574], [3.323, 2.678, 22.619], [3.323, 6.18, 22.624], [2.326, 7.232, 12.468], [1.48, 7.866, 14.492], [1.588, 4.529, 12.064], [3.677, 4.531, 14.603], [6.912, 2.852, 18.95], [6.333, 3.747, 15.609], [7.494, 0.942, 17.47], [1.016, 3.107, 10.38], [1.108, 3.491, 13.189], [9.286, 4.703, 17.908], [8.691, 2.481, 13.852], [1.667, 0.586, 11.119], [9.99, 4.142, 10.015], [9.999, 9.961, 18.186], [3.15, 8.357, 15.711], [9.926, 5.202, 14.302]]}, "structure_after_r2SCAN": {"cell_angstrom": [10.5, 10.5, 28.0], "elements": "O Si Si O O Si Si O O Si O O O O O O Si Si O O O O O Si O O O O O Si O O Si Si Si O O O O O Si O Si O O Si O Si O O O O O O Si Si Si O Si O Si O O O O O Si Si Si O O O O O O O Hf O O Hf Hf O Hf O Hf O O Hf O O O Hf O O Hf O Hf O O Hf O O O O Hf O O O Hf Hf O O O Hf O Hf O Hf O O O Hf O Hf O Hf O O O Hf O O Hf O O Hf O Hf O O O Hf O O O Mg O Be O Be O Mg Be O Mg Mg O O O Be", "tags": "0111011010010010000011001111000001011000110100110100011000110100110110001221211212112121121222211112112222122112222121112112211212111221221121221111111111111111", "positions_angstrom": [[3.617, 1.126, 7.498], [9.569, 9.69, 13.992], [7.796, 0.507, 11.874], [8.083, 0.811, 10.347], [2.63, 7.328, 5.671], [6.936, 5.876, 11.78], [3.268, 2.039, 13.269], [6.095, 4.151, 5.908], [6.63, 7.04, 12.871], [1.507, 3.139, 6.294], [9.418, 0.23, 6.125], [2.148, 8.432, 10.119], [2.141, 4.634, 6.055], [0.182, 6.115, 6.117], [6.101, 2.91, 10.291], [10.441, 2.784, 5.961], [6.279, 2.517, 6.098], [1.749, 6.162, 6.447], [7.219, 9.412, 6.976], [8.988, 1.961, 8.048], [1.82, 1.973, 12.545], [10.388, 3.626, 13.782], [2.459, 2.173, 5.397], [8.832, 9.543, 7.077], [7.149, 1.915, 12.49], [4.564, 8.243, 11.224], [8.41, 5.872, 11.176], [5.9, 9.16, 14.425], [9.32, 8.074, 6.681], [2.61, 7.685, 8.767], [4.846, 8.746, 6.438], [6.202, 2.205, 7.697], [6.778, 5.261, 6.898], [6.913, 8.574, 13.308], [9.443, 6.507, 7.053], [0.12, 1.232, 10.152], [6.504, 4.425, 12.444], [1.699, 2.822, 7.889], [9.465, 6.393, 8.684], [7.808, 2.2, 5.646], [1.265, 6.03, 12.186], [5.924, 6.127, 10.559], [3.26, 8.761, 6.214], [0.58, 6.175, 13.65], [5.09, 1.649, 5.382], [9.194, 1.832, 6.423], [2.779, 9.897, 12.182], [2.988, 8.489, 11.538], [9.324, 9.931, 8.576], [4.555, 2.53, 12.39], [3.969, 6.852, 9.08], [2.619, 8.9, 7.692], [6.53, 4.688, 8.398], [9.182, 10.291, 15.443], [6.019, 2.971, 11.882], [3.077, 2.262, 8.525], [6.088, 8.315, 7.344], [6.265, 6.781, 6.854], [9.684, 5.655, 10.132], [2.685, 1.829, 9.994], [3.602, 1.123, 5.867], [6.913, 9.683, 12.079], [8.343, 5.433, 6.554], [1.749, 6.509, 8.055], [9.107, 0.455, 12.913], [7.884, 2.813, 15.289], [5.746, 3.326, 8.775], [9.322, 0.911, 9.274], [5.167, 7.406, 9.99], [5.972, 8.356, 8.977], [3.092, 10.142, 5.364], [4.138, 3.494, 8.625], [0.554, 9.251, 13.855], [0.826, 7.896, 20.443], [0.874, 9.647, 22.398], [9.037, 5.63, 15.17], [2.24, 9.646, 20.923], [7.018, 4.522, 16.792], [8.464, 8.522, 13.76], [7.489, 2.639, 20.942], [0.875, 8.016, 18.27], [6.078, 0.894, 20.453], [3.73, 2.505, 16.236], [1.311, 7.23, 16.471], [10.081, 4.39, 22.034], [7.179, 6.144, 18.826], [8.933, 9.643, 22.463], [1.05, 4.236, 18.24], [0.366, 6.487, 10.924], [8.6, 4.389, 20.655], [2.612, 0.941, 16.762], [7.489, 6.14, 20.941], [3.676, 9.644, 22.457], [8.935, 6.143, 22.463], [2.24, 2.645, 20.92], [7.214, 7.881, 16.735], [8.604, 9.5, 17.154], [2.866, 3.339, 14.26], [5.346, 1.196, 16.34], [7.492, 9.641, 20.937], [9.486, 7.629, 17.78], [10.481, 2.312, 17.491], [6.119, 2.639, 22.414], [6.073, 4.388, 20.455], [2.239, 6.146, 20.923], [3.355, 7.896, 20.639], [1.843, 6.142, 18.761], [8.603, 7.891, 20.65], [10.079, 7.892, 22.033], [5.986, 7.915, 18.311], [3.524, 5.863, 14.73], [6.075, 7.884, 20.454], [8.934, 2.639, 22.467], [10.081, 0.892, 22.032], [6.12, 6.137, 22.414], [4.464, 9.916, 15.535], [0.823, 4.394, 20.442], [6.039, 0.923, 18.183], [5.133, 3.737, 15.175], [7.257, 9.549, 18.844], [0.876, 2.645, 22.399], [3.12, 6.362, 16.511], [2.527, 4.31, 16.845], [4.822, 4.393, 22.035], [6.118, 9.641, 22.404], [8.44, 6.132, 16.887], [2.069, 2.638, 18.9], [3.357, 0.893, 20.637], [2.161, 9.541, 18.826], [4.822, 7.892, 22.035], [4.74, 6.258, 17.85], [4.748, 2.844, 18.068], [1.288, 0.848, 18.209], [3.353, 4.398, 20.639], [0.875, 6.143, 22.4], [8.59, 2.841, 17.168], [0.828, 0.899, 20.441], [4.823, 0.892, 22.034], [5.034, 9.569, 17.61], [3.728, 0.98, 14.394], [8.606, 0.891, 20.647], [5.804, 4.501, 18.418], [3.676, 2.644, 22.45], [3.676, 6.146, 22.454], [2.429, 7.209, 12.408], [1.64, 7.788, 14.41], [1.724, 4.487, 11.971], [3.963, 4.476, 14.454], [7.258, 2.839, 18.792], [6.628, 3.708, 15.467], [7.846, 0.918, 17.358], [1.05, 3.084, 10.348], [1.302, 3.454, 13.126], [9.61, 4.67, 17.771], [8.912, 2.385, 13.723], [1.698, 0.538, 11.095], [10.031, 4.13, 9.997], [10.351, 9.92, 17.98], [3.383, 8.316, 15.646], [10.108, 5.112, 14.211]]}, "run_times": ["melt and quench of 2 cells with the learned potential PET-MAD, 64 runs (160 atoms): 2,148 to 7,943 s each on 4 vCPUs (AMD EPYC, Intel Xeon).", "r²SCAN relaxation, 126 runs (160 atoms): 101 to 791 s each on 16 vCPUs (AMD EPYC, Intel Xeon).", "HSE06 single point, 4 runs (160 atoms): 426 to 880 s each on 16 vCPUs (AMD EPYC, Intel Xeon)."]}